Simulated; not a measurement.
{"formula": "LiF", "space_group": "Fm-3m", "property": "the electronic and static permittivities, Born charges and optical vibrations at Γ", "method": {"name": "the dielectric response, starting from the crystal as relaxed in HSE06+D3", "program": "our DFT code", "run_in": "HSE06+D3", "as_run": ["Our DFT code calculated the response to a field and the vibrations at Γ by perturbation theory in HSE06+D3, for the relaxed crystal."], "by_quantity": ["birefringence: HSE06+D3, of the electrons alone, at long wavelengths; in size", "refractive index: HSE06+D3, of the electrons alone, at long wavelengths"], "in_general": "Perturbation theory gives the electronic permittivity and, except in most magnets, the Born charges. Where it can't take the ground state's functional, another stands in. Harmonic vibrations give the ions' part. Against measurements, r²SCAN's electronic permittivity was typically 5% off (HSE06's 2%), at worst 31% high or 66% low, and the top frequency 3%. Across 120 crystals, r²SCAN's static permittivity was typically 4% off below 20, and 21% above. Our DFT code gives the electrons' response and force constants. A repeat uses VASP. Our own scripts take slopes where runs give only forces or Berry phases, impose symmetry and sum rules, find the modes, and apply Gonze and Lee's formulas."}, "notes": ["Our DFT code calculated the response to a field and the vibrations at Γ by perturbation theory in HSE06+D3, for the relaxed crystal."], "structure": {"cell": {"a": 3.937}, "sites": [["Li", "4a", 0, 0, 0], ["F", "4b", 0.5, 0.5, 0.5]], "relaxed_in": "HSE06+D3", "starting_structure": "a measured one from the Crystallography Open Database"}, "values": {"electronic_permittivity": 1.98, "static_permittivity": 8.1, "refractive_index": 1.408, "birefringence": 0, "lowest_optical_vibration_at_Γ_in_cm⁻¹": 337, "highest_vibration_at_Γ_without_the_longitudinal_shift_in_cm⁻¹": 337, "highest_vibration_at_Γ_with_the_longitudinal_shift_in_cm⁻¹": 682}, "notes_on_the_results": {"notes": ["Electronic permittivity ε∞, with the ions held: 1.98. Well below the gap and above the vibrations, the mean gives a refractive index of 1.408.", "Born charges in e, as means over directions: Li +1.05, F −1.05.", "Static permittivity, with the ions free and the cell held: 8.13. The ions' part comes from the vibration at 337 cm⁻¹, whose kinetic energy is 73% Li and 27% F.", "Optical vibrations at Γ, without the longitudinal shift, in cm⁻¹: 337* (×3). Those marked * are infrared-active. With the field that a long polar wave brings, the highest frequency in any direction is 682 cm⁻¹."]}, "run_times": {"this_calculation": ["Our DFT code, HSE06+D3 DFPT Γ-point phonons with their ground state (2 atoms, 8×8×8 k-mesh): 17 s on 16 vCPUs (Intel Xeon).", "Our DFT code, HSE06 single point (2 atoms, 6×6×6 k-mesh): 6 s on 16 vCPUs (Intel Xeon).", "Our DFT code, HSE06 DFPT permittivity and Born charges with their ground state (2 atoms, 6×6×6 k-mesh): 3 s on 16 vCPUs (Intel Xeon).", "Together these used 6.9 vCPU-minutes."]}}